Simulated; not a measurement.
{"formula": "NaCuTe", "space_group": "P4/nmm", "property": "Seebeck coefficient against doping and temperature", "of": {"carriers": "electrons"}, "method": {"name": "Boltzmann equation at a constant relaxation time, on HSE06's bands with spin–orbit coupling, as our own script fitted them to its levels and r²SCAN's", "program": "The DFT code and BoltzTraP2 26.3.1", "known_error": "In our only tests with gaps over 1 eV in r²SCAN, on three oxides and TiCoSb, whose gaps reach 2.2 eV, it fell short of all 14 measured coefficients, typically by a third."}, "notes": ["BoltzTraP2 interpolated the bands from 190 k-points that symmetry leaves distinct, and misses further points near the edges by about 1 meV.", "Each mass is that of one parabolic band with as many electrons and the same conductivity or Seebeck coefficient.", "The values without an axis are for grains of all orientations side by side.", "While one sign of carrier conducts, the coefficient depends on how the relaxation time changes with energy, and not on its length. The second set of values has scattering in proportion to the density of states, which in doped crystals missed measurements by more, nearly always falling short, and sometimes had the wrong sign.", "Doping only moves the Fermi level in the static crystal's bands, which is crude at 10²¹ per cm³. Phonon drag and polarons are left out, and whether the crystal can be so doped or so heated isn't calculated.", "The remaining notes are on the crystal's structure and ground state.", "A real form can lie above another if it is made at high pressure or temperature. DFT can also misrank two forms, as r²SCAN puts rutile above anatase, and hcp Co above bcc.", "r²SCAN puts Cu's and Ag's filled d levels too high, so such a compound's gap is typically 0.6 to 1.1 eV too narrow, and can close.", "With spin–orbit coupling a gap in r²SCAN is usually too narrow, so it needn't be nearer the real one than the gap without."], "caution": "Some of these results are doubtful; see the notes after them.", "structure": {"origin_choice": 2, "cell": {"a": 4.361, "c": 7.106}, "sites": [["Na", "2c", 0.25, 0.25, 0.3261], ["Cu", "2a", 0.75, 0.25, 0], ["Te", "2c", 0.25, 0.25, 0.7781]], "relaxed_in": "r²SCAN", "starting_structure": "a measured one from the Crystallography Open Database"}, "values": {"net_doping_per_cm3": [1e+18, 1e+19, 1e+20, 1e+21], "seebeck_coefficient_microvolt_per_K": {"300 K": [-244, -90, -28, null], "600 K": [-338, -160, -70, null], "900 K": [-404, -220, -121, null]}, "seebeck_coefficient_with_scattering_by_density_of_states_microvolt_per_K": {"300 K": [-191, -54, -3, null], "600 K": [-279, -108, -2, null], "900 K": [-334, -150, -14, null]}, "seebeck_coefficient_by_axis_microvolt_per_K": {"a": {"300 K": [-244, -89, -27, null], "600 K": [-336, -158, -70, null], "900 K": [-401, -217, -121, null]}, "c": {"300 K": [-247, -93, -30, null], "600 K": [-342, -164, -71, null], "900 K": [-410, -225, -120, null]}}, "conductivity_over_relaxation_time_1e18_per_ohm_m_s": {"300 K": [0.19, 1.7, 13, null], "600 K": [0.17, 1.6, 13, null], "900 K": [0.16, 1.5, 12, null]}, "conductivity_over_relaxation_time_by_axis_1e18_per_ohm_m_s": {"a": {"300 K": [0.19, 1.7, 13, null], "600 K": [0.17, 1.6, 12, null], "900 K": [0.16, 1.5, 12, null]}, "c": {"300 K": [0.18, 1.7, 15, null], "600 K": [0.17, 1.6, 14, null], "900 K": [0.16, 1.6, 13, null]}}, "undoped_seebeck_coefficient_microvolt_per_K": {"900 K": -515}, "undoped_seebeck_coefficient_with_scattering_by_density_of_states_microvolt_per_K": {"900 K": -824}, "undoped_seebeck_coefficient_by_axis_microvolt_per_K": {"a": {"900 K": -411}, "c": {"900 K": -768}}, "undoped_conductivity_over_relaxation_time_1e18_per_ohm_m_s": {"900 K": 0.00039}, "undoped_conductivity_over_relaxation_time_by_axis_1e18_per_ohm_m_s": {"a": {"900 K": 0.00042}, "c": {"900 K": 0.00034}}, "undoped_carriers_of_each_sign_per_cm3": {"900 K": 1900000000000000.0}, "fermi_level_above_the_conduction_band_bottom_eV": {"300 K": [0.0, 0.11, 0.43, null], "600 K": [-0.07, 0.08, 0.41, null], "900 K": [-0.16, 0.04, 0.37, null]}, "conductivity_mass_in_electron_masses": {"300 K": [0.15, 0.16, 0.21, null], "600 K": [0.16, 0.17, 0.22, null], "900 K": [0.18, 0.18, 0.23, null]}, "seebeck_mass_in_electron_masses": {"300 K": [0.14, 0.15, 0.2, null], "600 K": [0.15, 0.16, 0.26, null], "900 K": [0.17, 0.18, 0.33, null]}, "highest_power_factor_over_relaxation_time_1e10_W_per_m_K2_s": {"300 K": 1.7, "600 K": 12, "900 K": 36}, "doping_at_that_power_factor_per_cm3": {"300 K": 1e+20, "600 K": 2e+20, "900 K": 2e+20}, "seebeck_coefficient_at_that_power_factor_microvolt_per_K": {"300 K": -32, "600 K": -79, "900 K": -124}, "with_a_coefficient_of_at_least_100_microvolt_per_K": {"highest_power_factor_over_relaxation_time_1e10_W_per_m_K2_s": {"300 K": 1.5, "600 K": 4.3}, "doping_at_that_power_factor_per_cm3": {"300 K": 5e+18, "600 K": 2e+19}, "seebeck_coefficient_at_that_power_factor_microvolt_per_K": {"300 K": -131, "600 K": -118}}, "gap_of_these_bands_eV": 1.47}, "ground_state": {"method": "r²SCAN", "program": "dft", "energy_above_hull_meV_per_atom": 34, "magnetic_order": "none"}, "notes_on_the_results": {"notes": ["The bands are r²SCAN's, corrected by a fit to HSE06's own levels at 51 k-points. Near the edges the fit misses a point that is left out of it by about 6 meV, on average.", "The bands have a gap of 1.47 eV, against a gap of 1.07 eV in r²SCAN with spin–orbit coupling.", "Within 0.3 eV of their bottom, the conduction bands have minima at Γ (one valley).", "The undoped values hang on the gap, and the coefficient above all on the assumption that electrons and holes have the same relaxation time. At 900 K they hold only for a perfect crystal, since a real one's defects can outnumber so few carriers. At 900 K the coefficient can be tens of μV/K off, since the sums count no state over 18 kT from the Fermi level. At 300 and 600 K the gap is too wide for the sums to give them.", "A null Seebeck coefficient at one doping is where the Fermi level would lie over 0.5 eV beyond the gap, which wasn't calculated.", "The highest power factor is sought among the dopings of 10¹⁷ to 10²¹ per cm³ that give the coefficient the carriers' own sign, and leave the Fermi level within 0.5 eV of the gap. At 300, 600 and 900 K it is still rising at one of those limits. At 300 and 600 K its coefficient is under 100 μV/K in size, so the carriers' own conduction of heat would leave a poor thermoelectric.", "The remaining notes are on the crystal's structure and ground state.", "Another structure of this formula, one built by analogy with a form of KCuTe, in space group P6_3/mmc, lies 16 meV per atom below the crystal."]}, "run_times": {"this_property": ["r²SCAN+SOC single point with band energies, 3 runs (6 atoms, 64 k-points): from 10 s (bands at 40 k-points) to 15 s (bands at 73 k-points) on 16 vCPUs, summing to 38 s.", "r²SCAN+SOC single point with band energies, 3 runs (6 atoms, 64 k-points): from 11 s (bands at 4 k-points) to 19 s (bands at 17 k-points) on 4 vCPUs (Intel Xeon), summing to 43 s.", "Gaussian-process model of a hybrid's correction to the bands, 3 runs: 1 to 2 s each on 4 vCPUs (AMD EPYC), summing to 5 s.", "HSE06+SOC single point with band energies, 2 runs (6 atoms, 32 k-points, light settings): 31 s (bands at 18 k-points) and 45 s (bands at 23 k-points) on 16 vCPUs (AMD EPYC).", "BoltzTraP2, band interpolation and Boltzmann transport (6 atoms, 6 bands, 190 irreducible k-points): 11 s on 4 vCPUs (AMD EPYC).", "BoltzTraP2, band interpolation and search for valleys (6 atoms, 6 bands, 190 irreducible k-points): 10 s on 4 vCPUs (AMD EPYC).", "Together these used 35 vCPU-minutes."]}}